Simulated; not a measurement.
{"formula": "TiNbMn", "space_group": "Imma", "property": "relaxed structure and formation energy", "method": {"name": "r²SCAN", "program": "dft", "known_error": "On magnetic metals in our tests, it missed measured formation enthalpies by 0.08 eV per atom and volumes by 2% on average. Its competing phases and elements may have used any of our builds. Put on one zero, their energies agreed within 0.13 meV per atom in nine of ten, but about one magnetic run in fifty ended in another state."}, "notes": ["A learned potential took the relaxation's first steps, and DFT finished it. No distortion of lower symmetry was looked for, except any that an order of spins or orbitals brings, so the crystal may be unstable against one.", "The hull is built from a list of measured and predicted phases of these elements, in the same method. Most of those were relaxed by a learned potential and then loosely by DFT, which in a few left the potential's cell as it was.", "In our tests the cohesive energies of 22 transition metals missed by 0.4 eV per atom on average, and a compound carries its elements' errors in proportion.", "The states at the Fermi level are averaged over about 0.1 eV.", "The formation energy is relative to ω-Ti (lower in r²SCAN than its usual form), bcc Nb and antiferromagnetic δ-Mn (lower in r²SCAN than its usual form).", "Our list of phases has no other structure of this formula, so none was compared.", "r²SCAN can give a metal moments that are too large, or that the real one lacks, and can choose the wrong order."], "structure": {"cell": {"a": 5.242, "b": 5.272, "c": 7.059}, "sites": [["Ti", "4e", 0, 0.25, 0.6189], ["Nb", "4a", 0, 0, 0], ["Mn", "4c", 0.25, 0.25, 0.25]], "relaxed_in": "r²SCAN", "before_relaxation": {"source": "a guess, made by putting other elements into a known structure and scaling its cell", "space_group": "Imma", "cell": {"a": 5.039, "b": 5.366, "c": 6.921}, "sites": [["Ti", "4e", 0, 0.25, 0.6164], ["Nb", "4a", 0, 0, 0], ["Mn", "4c", 0.25, 0.25, 0.25]]}}, "values": {"formation_energy_eV_per_atom": 0.059, "energy_above_hull_meV_per_atom": 141, "cohesive_energy_eV_per_atom": 4.72, "band_gap_eV": 0.0, "states_at_fermi_level_per_eV_per_atom": 0.61, "unenhanced_sommerfeld_coefficient_mJ_per_K2_per_mol_of_atoms": 1.44, "density_g_per_cm3": 6.66, "volume_Å3_per_atom": 16.26, "magnetic_order": "ferrimagnetic", "kind_of_order_is_decided_in_this_method": true, "net_moment_μB_per_formula_unit": 0.58, "dimensions_of_bonding": 3, "is_polar": false, "nearest_neighbours_Å": {"Nb–Mn": 2.56, "Ti–Mn": 2.92}, "neighbours": {"Ti": "6 Mn (2 at 2.92 and 4 at 3.09 Å), 6 Nb (2 at 3.00 and 4 at 3.05 Å) and 4 Ti (2 at 3.13 and 2 at 3.21 Å)", "Nb": "4 Mn at 2.56 Å, 2 Nb at 2.64 Å and 6 Ti (2 at 3.00 and 4 at 3.05 Å) [icosahedron]", "Mn": "4 Nb at 2.56 Å, 2 Mn at 2.62 Å and 6 Ti (2 at 2.92 and 4 at 3.09 Å) [icosahedron]"}, "lowest_mixture_of_other_formulas": [{"formula": "TiMn", "space_group": "Pm-3m", "share_of_atoms": 0.667, "formation_energy_eV_per_atom": -0.124, "structure_is_by_analogy": true}, {"formula": "Nb", "share_of_atoms": 0.333}], "energy_above_that_mixture_meV_per_atom": 141}, "run_times": {"relaxation_and_ground_state": ["The learned potential PET-OMat, first guess at the structure, which DFT may not use (6 atoms): 7 s on 4 vCPUs (AMD EPYC).", "r²SCAN single point, 2 runs (6 atoms, spin-polarised): 24 s (108 k-points) and 47 s (300 k-points, light settings) on 4 vCPUs (Intel Xeon).", "r²SCAN relaxation, 2 runs (spin-polarised): 16 s (6 atoms, 432 k-points, 8 steps) and 39 s (12 atoms, 200 k-points, 7 steps) on 16 vCPUs (Intel Xeon).", "r²SCAN relaxation (6 atoms, 432 k-points, 7 steps): 21 s on 4 vCPUs (Intel Xeon).", "r²SCAN single point, 15 runs (light settings): from 10 s (6 atoms, 7×7×7 k-mesh) to 44 s (12 atoms, 192 k-points, spin-polarised) on 4 vCPUs (Intel Xeon), summing to 6.0 min.", "r²SCAN single point, 5 runs (spin-polarised): from 8 s (6 atoms, 10×10×10 k-mesh) to 30 s (12 atoms, 192 k-points, light settings) on 16 vCPUs, summing to 99 s.", "r²SCAN single point with band energies (6 atoms, 10×10×10 k-mesh, bands at 371 k-points, spin-polarised): 11 s on 16 vCPUs (AMD EPYC).", "Together these used 75 vCPU-minutes."]}}